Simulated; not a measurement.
{"formula": "BaCu2P4", "space_group": "Fddd", "property": "Seebeck coefficient against doping and temperature", "of": {"carriers": "holes"}, "method": {"name": "Boltzmann equation at a constant relaxation time, on HSE06's bands with spin–orbit coupling, as our own script fitted them to its levels and r²SCAN's", "program": "The DFT code and BoltzTraP2 26.3.1", "known_error": "In our tests on five undoped semimetals at 300 K, it had the wrong sign in two, and missed the measured coefficients by 8 to 79 μV/K, while it gave another, Fe₂VAl, a false gap of about 1 eV. In later tests with the DFT code on ScAs and WSi₂, whose bands overlap by over 1 eV, it had the right signs, and missed their small coefficients by up to 7 μV/K. Our only test on a doped crystal whose bands overlap by over 0.1 eV in r²SCAN was Cu₃SbSe₄, which is really a semiconductor, and there it missed measured coefficients by up to 370 μV/K. Our checks add no k-points between the lines that a note describes, so a value can occasionally be off by several times what they show, above all where many bands cross near an edge, as in a supercell."}, "notes": ["Each mass is that of one parabolic band with as many holes and the same conductivity or Seebeck coefficient. Those are of the holes alone, and count the undoped crystal's own among them.", "The values without an axis are for grains of all orientations side by side.", "While one sign of carrier conducts, the coefficient depends on how the relaxation time changes with energy, and not on its length. The second set of values has scattering in proportion to the density of states, which in doped crystals missed measurements by more, nearly always falling short, and sometimes had the wrong sign. Among undoped semimetals it had the measured sign in CoSi, NbP, NbAs, TaAs and ScAs, but on r²SCAN's bands not in Fe₂VAl.", "Doping only moves the Fermi level in the static crystal's bands, which is crude at 10²¹ per cm³. Phonon drag and polarons are left out, and whether the crystal can be so doped or so heated isn't calculated."], "caution": "Some of these results are doubtful; see the notes after them.", "values": {"net_doping_per_cm3": [1e+18, 1e+19, 1e+20, 1e+21], "seebeck_coefficient_microvolt_per_K": {"300 K": [0, 2, 17, 34], "600 K": [-2, 1, 25, 56], "900 K": [-2, 0, 25, 74]}, "seebeck_coefficient_with_scattering_by_density_of_states_microvolt_per_K": {"300 K": [8, 10, 23, -5], "600 K": [11, 12, 21, -17], "900 K": [6, 7, 11, -14]}, "seebeck_coefficient_by_axis_microvolt_per_K": {"a": {"300 K": [20, 21, 32, 36], "600 K": [24, 26, 47, 59], "900 K": [20, 23, 48, 77]}, "b": {"300 K": [-22, -21, -3, 44], "600 K": [-29, -27, 1, 73], "900 K": [-20, -18, 10, 94]}, "c": {"300 K": [7, 9, 20, 17], "600 K": [6, 8, 28, 30], "900 K": [-4, -1, 20, 41]}}, "conductivity_over_relaxation_time_1e18_per_ohm_m_s": {"300 K": [13, 13, 14, 46], "600 K": [15, 15, 16, 44], "900 K": [18, 18, 19, 42]}, "conductivity_over_relaxation_time_by_axis_1e18_per_ohm_m_s": {"a": {"300 K": [11, 12, 14, 50], "600 K": [14, 14, 16, 48], "900 K": [17, 17, 18, 46]}, "b": {"300 K": [15, 15, 13, 50], "600 K": [17, 17, 16, 49], "900 K": [20, 20, 20, 47]}, "c": {"300 K": [13, 13, 15, 37], "600 K": [15, 15, 16, 35], "900 K": [18, 18, 18, 33]}}, "undoped_seebeck_coefficient_microvolt_per_K": {"300 K": 0, "600 K": -2, "900 K": -3}, "undoped_seebeck_coefficient_with_scattering_by_density_of_states_microvolt_per_K": {"300 K": 8, "600 K": 11, "900 K": 6}, "undoped_seebeck_coefficient_by_axis_microvolt_per_K": {"a": {"300 K": 19, "600 K": 23, "900 K": 20}, "b": {"300 K": -22, "600 K": -29, "900 K": -20}, "c": {"300 K": 7, "600 K": 6, "900 K": -4}}, "undoped_conductivity_over_relaxation_time_1e18_per_ohm_m_s": {"300 K": 13, "600 K": 15, "900 K": 18}, "undoped_conductivity_over_relaxation_time_by_axis_1e18_per_ohm_m_s": {"a": {"300 K": 11, "600 K": 14, "900 K": 17}, "b": {"300 K": 15, "600 K": 17, "900 K": 20}, "c": {"300 K": 13, "600 K": 15, "900 K": 18}}, "undoped_carriers_of_each_sign_per_cm3": {"300 K": 8e+19, "600 K": 1e+20, "900 K": 1.4e+20}, "fermi_level_below_the_valence_band_top_eV": {"300 K": [0.13, 0.13, 0.18, 0.47], "600 K": [0.13, 0.14, 0.18, 0.46], "900 K": [0.13, 0.14, 0.18, 0.44]}, "conductivity_mass_in_electron_masses": {"300 K": [0.34, 0.34, 0.35, 0.62], "600 K": [0.37, 0.37, 0.39, 0.64], "900 K": [0.42, 0.42, 0.44, 0.68]}, "seebeck_mass_in_electron_masses": {"300 K": [0.51, 0.51, 0.51, 1.1], "600 K": [0.52, 0.52, 0.53, 0.97], "900 K": [0.58, 0.58, 0.6, 0.91]}, "highest_power_factor_over_relaxation_time_1e10_W_per_m_K2_s": {"300 K": 5.3, "600 K": 14, "900 K": 23}, "doping_at_that_power_factor_per_cm3": {"300 K": 9e+20, "600 K": 1e+21, "900 K": 1e+21}, "seebeck_coefficient_at_that_power_factor_microvolt_per_K": {"300 K": 35, "600 K": 57, "900 K": 74}, "overlap_of_these_bands_eV": 0.26}, "structure": {"origin_choice": 2, "cell": {"a": 5.436, "b": 10.204, "c": 18.948}, "sites": [["Ba", "8a", 0.125, 0.125, 0.125], ["Cu", "16g", 0.125, 0.125, 0.5033], ["P", "32h", 0.0578, 0.3154, 0.5707]], "relaxed_in": "r²SCAN", "starting_structure": "a calculated one from the Materials Project"}, "ground_state": {"method": "r²SCAN", "program": "dft", "energy_above_hull_meV_per_atom": 0, "magnetic_order": "none"}, "notes_on_the_results": {"notes": ["The bands are r²SCAN's, corrected by a fit to HSE06's own levels at 36 k-points. Near the edges the fit misses a point that is left out of it by about 7 meV, on average.", "The bands have an overlap of 0.26 eV. A narrow gap or an overlap can change much with the method, and these results with it. HSE06 was made self-consistent on a thin k-mesh, which can widen a narrow gap by about 0.05 eV.", "Within 0.3 eV of their top, the valence bands have maxima at a point near k = (0.13, 0.99, 0.99) (2 valleys). Here k is in the reciprocal axes of the conventional cell. Valleys with a barrier of under 15 meV between them count as one. Where two bands cross, the interpolation can make the crossing look like a valley.", "The sums count the calculated bands' states within 1.2 eV of the band edges, with BoltzTraP2's limit on the Fermi function's argument (fd._FD_XMAX) set to 60. For the second set, our script finds the mean squared velocity at each energy in bins of 0.005 meV, on up to eight randomly shifted k-meshes.", "BoltzTraP2 interpolated the bands from 1,770 k-points that symmetry leaves distinct, and misses further points near the edges by about 1 meV. The crystal's lattice planes lie up to 9.5 Å apart, so each k-point near a band edge was put on a line of 16 across the zone, at right angles to those planes. As a check, the sums were repeated with lines of half as many, and with a Fourier series that is smoother from one line to the next, and on a coarser mesh of the interpolated bands, each time with other random shifts. That changes the given tables of Seebeck coefficients and conductivities by 3% or less, with a coefficient's size taken as at least 86 μV/K and at most 500.", "If the real crystal has a gap, even HSE06 may leave it too narrow or closed, since the structure was relaxed without one, which can move the bonds that set it.", "The undoped crystal's own electrons and holes change the coefficient by 10 μV/K or more up to 10²⁰ per cm³ at 300 K, up to 10²⁰ at 600 K and up to 10²⁰ at 900 K, and the second set's often at heavier doping and lower temperature too. Those values, of which some even have their sign reversed, hang on the overlap, and on giving electrons and holes the same relaxation time.", "The undoped values hang on the overlap, and the coefficient above all on the assumption that electrons and holes have the same relaxation time. At 600 and 900 K the two sets disagree even in its sign, so the bands alone don't settle it.", "The highest power factor is sought among the dopings of 10¹⁷ to 10²¹ per cm³ that give the coefficient the carriers' own sign, and leave the Fermi level within 0.5 eV of the overlap. At 900 K it is still rising at one of those limits. At 300, 600 and 900 K its coefficient is under 100 μV/K in size, so the carriers' own conduction of heat would leave a poor thermoelectric."]}, "run_times": {"this_property": ["r²SCAN+SOC single point with band energies, 26 runs (14 atoms, 240 k-points): from 23 s (bands at 8 k-points) to 5.5 min (bands at 101 k-points) on 16 vCPUs, summing to 36 min.", "Gaussian-process model of a hybrid's correction to the bands, 3 runs: 2 s each on 4 vCPUs (AMD EPYC), summing to 6 s.", "HSE06+SOC single point with band energies, 2 runs (14 atoms, 12 k-points, light settings): 2.4 min (bands at 12 k-points) and 4.0 min (bands at 18 k-points) on 16 vCPUs (AMD EPYC).", "BoltzTraP2, band interpolation and Boltzmann transport, 4 runs (14 atoms, 8 bands): from 35 s to 73 s (both of those: 1,770 irreducible k-points) on 4 vCPUs (AMD EPYC), summing to 3.7 min.", "BoltzTraP2, band interpolation and search for valleys (14 atoms, 8 bands, 564 irreducible k-points): 19 s on 4 vCPUs (AMD EPYC).", "Together these used 12 vCPU-hours."]}}